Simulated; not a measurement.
{"formula": "Ga2AsP", "space_group": "P-4m2", "property": "point defect", "of": {"defect": "Ce on Ga's site"}, "method": {"name": "r²SCAN supercell at one k-point, searched from several starting structures in PBEsol, corrected for its size, and set against HSE06's band edges", "program": "VASP 6.6.1, with our DFT code for the band edges and the permittivity, our DFT code for the search for higher spins, and pydefect 0.10.1 for the correction", "known_error": "Levels of a 4f shell weren't checked against measurement, but in r²SCAN Eu's lay 1.1 and 2.9 eV nearer the valence band, in two crystals, than an empirical model of spectra puts them; formation energies were 0.5 eV off for Schottky and Frenkel pairs, nearly all in halides, and a like calculation of neutral oxygen vacancies was 0.8 eV off."}, "notes": ["Where Ce has a partly filled d or f shell, its levels are less sure, since r²SCAN misplaces such a shell. Spin–orbit coupling is left out, though it is strong in the f shell of Ce.", "The remaining notes are on the crystal's structure and ground state.", "The gap in r²SCAN is typically 20 to 30% too narrow, by our tests."], "caution": "Some of these results are doubtful; see the notes after them.", "structure": {"cell": {"a": 3.929, "c": 5.559}, "sites": [["Ga", "2g", 0, 0.5, 0.2585], ["As", "1a", 0, 0, 0], ["P", "1c", 0.5, 0.5, 0.5]], "relaxed_in": "r²SCAN", "starting_structure": "an ordered model of a disordered alloy, made by putting other elements into a structure from the Materials Project or the Crystallography Open Database and relaxing it with the learned potential PET-OMat"}, "values": {"host_band_gap_eV": 1.89, "stable_charges": [1, 0], "further_charges_may_be_stable": true, "transition_levels": [{"charges": "+1/0", "above_valence_band_eV": 0.31, "below_conduction_band_eV": 1.59}], "formation_energy_with_fermi_level_at_valence_band_top_eV": {"+2": 3.35, "+1": 2.56, "0": 2.87, "-1": 4.77, "-2": 7.18}, "formation_energy_with_fermi_level_in_mid_gap_eV": 2.87, "growth_for_these_energies": {"favours_the_defect": "most", "chemical_potentials_from_elements_at_0_K_eV": {"Ce": -2.6, "Ga": 0.0}, "in_equilibrium_with": ["the phases into which the crystal would decompose, in its place", "solid GaP from the Materials Project", "solid CeAs from the Materials Project"]}, "unpaired_electrons": {"+1": 0, "0": 1}, "capture_of_a_carrier": {"charge_before": 1, "captures": "electron", "zero_phonon_line_eV": 1.59, "relaxation_energy_eV": 0.19, "mean_phonon_energy_meV": 20, "huang_rhys_factor": null, "classical_barrier_to_nonradiative_capture_eV": null, "emission_peak_if_radiative_eV": 1.39, "emission_width_at_300_K_eV": 0.24}}, "ground_state": {"method": "r²SCAN", "program": "our DFT code", "energy_above_hull_meV_per_atom": 8, "magnetic_order": "none"}, "notes_on_the_results": {"notes": ["Charges from +2 to −3 were calculated, in a supercell of 48 atoms whose images lie 10.4 Å apart. There, at one mean-value k-point, away from Γ, VASP relaxed 22 defect structures with PBEsol, and then, with r²SCAN, the best at each charge that the defect held. A relaxation stops, often at its first step in the second functional, once it is predicted to gain under 4 meV more in the first or 8 meV in the second, and that gain is counted. One that runs out of steps may have up to 50 meV left. The size correction (after Kumagai and Oba) uses a static permittivity of 12.3.", "Aligned by the mean electrostatic potential, HSE06's valence-band top lies 0.20 eV below r²SCAN's, and its conduction-band bottom 0.14 eV above r²SCAN's, whose gap is 1.55 eV with the supercell's settings. Unless it is said below, a deep level stays put while those edges move, so its depth changes by that edge's shift.", "It isn't known whether the defect can turn negative.", "At a charge of +1, it has 2 P at 2.64 Å and 2 As at 2.70 to 3.09 Å, where Ga had 2 P at 2.38 Å and 2 As at 2.43 Å, and lies 1.0 Å off the site. At a charge of 0, with one unpaired electron and 96% of the atoms' spin on one Ce, it has 2 P at 2.69 Å and 2 As at 2.73 to 3.03 Å, where Ga had 2 P at 2.38 Å and 2 As at 2.43 Å, and lies 0.9 Å off the site.", "These energies put the crystal 8 meV per atom above its competing phases of other formulas, which is within the functional's error, so it is taken as level with them, which narrows the chemical potentials' range or fixes them.", "Where a closed shell's last filled and first empty orbitals lay close in energy and were at least partly localised, our DFT code relaxed it in r²SCAN both without spin and as a triplet. For the charge of +1, where they lay 0.79 eV apart, the triplet lies 0.57 eV higher than the closed shell once the spread carriers have moved with the band edges (0.37 eV higher before). For the charge of −1, where they lay 0.22 eV apart, the triplet was then relaxed in VASP too, and there it lies 0.45 eV lower than the closed shell, and so takes its place. For the charge of −3, where they lay 0.24 eV apart, the triplet was then relaxed in VASP too, and there it lies 0.15 eV lower than the closed shell once the spread carriers have moved with the band edges (0.44 eV lower before), and so takes its place. The same test on that triplet gave a quintet, which puts an electron into the conduction band, and so isn't counted as a state of the defect; its total energy is 0.36 eV higher than the triplet's. No state with opposed spins and no net moment was sought.", "At a charge of +1 the defect can capture an electron from the conduction-band bottom, which frees 1.59 eV. The atoms then move, by 1.6 amu^½ Å in mass-weighted distance, and give 0.19 eV to phonons, so the emission peaks at 1.39 eV. Of that relaxation, 0.03 eV is the correction for the cell's size, mostly for the ions' polarisation beyond it. The motion and its forces are only those within the cell. By the forces that set off that motion, the phonons' mean energy is 20 meV. That makes the band 0.15 eV wide at half its height in the cold, and 0.24 eV at 300 K. The classical barrier to capture and the Huang–Rhys factor are too sensitive to the small forces that were left on the initial structure to be given. Any error in HSE06's gap passes into these energies. Stiff modes rule the phonons' mean energy, so a Huang–Rhys factor made from it would be a lower bound. This isn't the light of a transition within Ce's own d or f shells, which wasn't calculated. In our tests in GaN, this method's emission peaks were 0.15 to 0.9 eV too low.", "This method gives each carrier all of its band edge's move from r²SCAN to HSE06, or none of it, though a carrier may really take a part. Carriers in a wide orbital are given all of it, which raises the calculated state by 0.2 eV at a charge of +2, 0.1 eV at −2 and 0.3 eV at −3, and may be too much. So the energy at a charge of −3 turns on that, and isn't settled.", "These numbers aren't settled, and are only for information. With the Fermi level at the valence-band top, the formation energy came out at 9.81 eV at a charge of −3.", "At a charge of +2 and −2, where it isn't stable, the last carriers may be the band's own, which only so small a cell holds near the defect. Only the nearest neighbours are listed, so longer bonds may be left out.", "Another form of this crystal is 4 meV per atom lower, so this one may be unstable to a distortion that this supercell can't hold."]}, "run_times": {"this_property": ["Our DFT code, r²SCAN single point (4 atoms, 96 k-points): 5 s on 4 vCPUs (AMD EPYC).", "Our DFT code, HSE06 single point with band energies (4 atoms, 108 k-points, bands at 1 k-point): 13 s on 16 vCPUs (AMD EPYC).", "Our DFT code, r²SCAN single point with band energies (4 atoms, 216 k-points, bands at 4 k-points): 7 s on 4 vCPUs (AMD EPYC).", "Our DFT code, r²SCAN DFPT Γ-point phonons, permittivity and Born charges with their ground state (4 atoms, 245 k-points, 1,183-point k-mesh for the density and further k-points of its own for the field's response): 41 s on 4 vCPUs (AMD EPYC).", "pydefect, finite-size charge corrections, 31 runs: 2 to 4 s each on 4 vCPUs, summing to 71 s.", "Our DFT code, r²SCAN relaxation of a supercell's atoms, to compare its spins, 8 runs (48 atoms, 1 k-point): from 83 s (3 steps) to 10 min (spin-polarised, 6 steps) on 4 vCPUs (Intel Xeon), summing to 33 min.", "Its runs, timed or not, include those on the perfect crystal, and any on an element, but not those behind its hull of competing phases."]}}